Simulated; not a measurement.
{"material": "amorphous Al₅₀B₄₅Zr₅ oxide", "nominal_atomic_percent": {"Al": 19.8, "B": 17.82, "O": 60.4, "Zr": 1.98}, "how_its_cells_were_made": "The learned potential PET-MAD-S 1.6 cooled 6 melts of about 101 atoms (starting temperature 3100 to 3600 K) at 85 to 100 K/ps, with its pressure corrected to DFT's, to 45% of their starting temperature, and then to 300 K in a few ps. VASP, in r²SCAN+rVV10 without spin, then relaxed each glass's atoms and volume at 0 K. Springs kept the hot anions from pairing. So fast a quench leaves more disorder than a real glass has, and the composition may really crystallise or unmix.", "cell": "Number 6 of 6. One cell's values scatter about the glass's.", "atoms_in_the_cell": {"Al": 20, "B": 18, "O": 61, "Zr": 2}, "structure": {"method": "A learned potential's quench, last relaxed in r²SCAN+rVV10 by our DFT code.", "cubic_cell_side_angstrom": 10.457, "positions_angstrom": {"Al": [[7.78, 4.57, 1.67], [3.49, 2.47, 5.95], [7.44, 1.31, 8.35], [5.11, 4.68, 2.85], [2.41, 4.39, 3.77], [9.42, 8.19, 0.93], [2.99, 2.55, 1.48], [3.48, 7.4, 4.45], [4.31, 5.6, 6.05], [3.62, 10.03, 1.37], [6.84, 8.95, 1.68], [2.04, 1.13, 3.87], [4.13, 7.21, 1.56], [6.82, 7.04, 7.14], [10.43, 3.76, 8.24], [9.6, 5.35, 6.22], [9.86, 8.63, 8.75], [9.98, 9.48, 3.19], [1.54, 6.51, 7.11], [3.91, 0.4, 8.39]], "B": [[2.22, 8.81, 8.54], [9.96, 5.1, 3.36], [6.07, 8.38, 4.4], [8.8, 2.51, 0.24], [0.81, 3.25, 10.44], [5.64, 0.17, 10.11], [9.68, 9.66, 5.99], [7.99, 6.71, 10.04], [6.25, 2.95, 6.12], [3.16, 6.81, 9.42], [1.72, 8.13, 2.13], [7.74, 4.23, 4.46], [9.65, 1.37, 6.82], [5.11, 3.7, 0.27], [3.49, 10.04, 5.58], [9.35, 7.69, 5.92], [9.4, 0.15, 10.06], [5.61, 9.34, 6.44]], "O": [[6.54, 10.36, 0.57], [5.23, 7.37, 4.9], [7.31, 6.64, 8.76], [8.24, 6.82, 6.03], [2.23, 8.99, 1.25], [6.18, 8.61, 7.37], [9.97, 3.46, 10.04], [0.34, 8.03, 2.29], [5.31, 6.22, 2.18], [2.67, 7.3, 2.81], [9.13, 4.65, 4.56], [9.46, 8.87, 4.86], [3.39, 6.41, 0.21], [8.42, 2.99, 1.45], [4.03, 2.82, 0.1], [5.8, 5.6, 6.99], [9.43, 7.18, 9.77], [6.79, 8.33, 3.31], [6.09, 9.55, 5.18], [10.31, 0.36, 6.08], [8.31, 1.28, 6.84], [9.32, 8.76, 7.01], [3.31, 8.13, 9.04], [2.91, 6.78, 6.03], [0.68, 0.22, 3.47], [2.95, 0.8, 5.4], [1.58, 3.57, 9.31], [3.47, 4.16, 6.64], [1.33, 2.8, 1.12], [5.84, 0.54, 8.77], [0.06, 6.91, 5.92], [9.48, 1.25, 0.32], [9.25, 5.47, 2.31], [3.47, 3.92, 2.43], [6.33, 2.83, 7.51], [3.16, 1.01, 2.36], [1.09, 8.04, 8.17], [8.62, 10.34, 8.97], [4.35, 9.94, 6.73], [3.54, 2.0, 7.75], [10.45, 2.25, 7.42], [5.18, 2.58, 5.39], [7.36, 3.58, 5.56], [8.69, 9.4, 2.04], [10.24, 9.48, 10.3], [8.86, 4.55, 7.63], [0.83, 5.07, 3.6], [5.86, 3.8, 1.36], [4.85, 8.82, 1.67], [5.23, 4.46, 9.57], [3.19, 9.11, 4.69], [7.63, 7.69, 0.61], [2.29, 10.12, 8.36], [7.82, 5.32, 0.05], [2.75, 5.91, 8.46], [4.21, 0.16, 10.25], [7.79, 2.6, 9.56], [3.92, 5.29, 4.32], [0.71, 4.94, 7.1], [2.27, 2.82, 4.53], [6.95, 4.52, 3.4]], "Zr": [[7.14, 4.47, 8.66], [3.45, 3.85, 8.63]]}}, "density": {"method": "The volume that VASP's r²SCAN+rVV10 gave after the learned potential's quench.", "known_error": "It was 4% from the measured density (root mean square) in 45 oxide glasses and dense films.", "g_per_cm3": 2.75}, "thermal_conductivity": {"method": "Calculated by the harmonic theory of Allen and Feldman, in r²SCAN+rVV10 without spin, by our plane-wave PAW DFT code. That relaxed the cell's atoms again at its volume, to 0.003 eV/Å, and found its force constants by perturbation theory, at 500 eV and Γ. They were interpolated to 4×4×4 wavevectors, with the long-ranged forces of the Born charges. A mode's diffusivity sums its couplings to the others by the heat flux, and we gave that sum's delta function a Gaussian's standard deviation of 1.7 meV, which is four spacings of the lower half of the modes. The modes have Bose–Einstein statistics, and the structure is frozen at every temperature. Anharmonicity, the long free paths of sound waves, any electrons' heat and a film's interfaces are left out.", "known_error": "It usually reads low, and it failed its check on films. For about 55 bulk oxide glasses at room temperature, it gave a median 0.8 of the measured value, and 0.65 to 1.1 for eight in ten. About a quarter of those were measured as diffusivities, which we multiplied by our own heat capacities. For 19 oxide and nitride films the median was 0.8 too, but that range was 0.5 to 1.6, and it predicted the changes between one laboratory's films no better than assuming none. In–Zn and In–Ga–Zn oxides read 0.45 to 0.75, and no oxide of Hf or Zr could be checked. Other temperatures are nearly unchecked, and the cold values can be much lower still, as Si₃N₄'s was at 100 K.", "at_300_k_w_per_m_k": 0.923, "along_x_y_and_z_at_300_k_w_per_m_k": [0.911, 0.953, 0.906], "by_temperature_w_per_m_k": {"100 K": 0.413, "150 K": 0.604, "200 K": 0.745, "250 K": 0.847, "300 K": 0.923, "400 K": 1.02, "500 K": 1.08, "600 K": 1.12}}, "dielectric_response": {"method": "Perturbation theory in r²SCAN+rVV10 by our DFT code, on a shifted 2×2×2 mesh, with the ions' part from the harmonic modes at Γ. One soft mode can dominate that part in a cell.", "known_error": "These weren't themselves checked against measurements. In 356 oxide cells both constants were a median 2% above those of a method in VASP, whose static constant erred by about 25% against measured oxides. That one was 1.6 to 1.8 times too high for five of nine films with much La or Zr, and only 0.4 to 0.6 of the four highest measured constants, those of Nb₂O₅, SrTa₂O₆, LaLuO₃ and a bismuth borate.", "electronic_dielectric_constant": 2.62, "static_dielectric_constant": 7.34, "mean_born_charges_e": {"Al": 2.81, "B": 2.18, "O": -1.71, "Zr": 4.47}}, "run_times": ["r²SCAN+rVV10 relaxation, perturbation theory with a field and Allen–Feldman sums in our DFT code (101 atoms): 344 s on 16 vCPUs (AMD EPYC)."]}